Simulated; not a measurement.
{"formula": "Dy2Mo2O7", "space_group": "I4_1/a", "property": "relaxed structure and formation energy", "method": {"name": "r²SCAN+U (U = 2.7 eV on Mo)", "program": "our DFT code", "known_error": "On oxides and halides with a U in our tests, it missed measured formation enthalpies by 0.03 eV per atom and volumes by 1% on average. Its competing phases and elements may have used any of our builds. Put on one zero, their energies agreed within 0.13 meV per atom in nine of ten, but about one magnetic run in fifty ended in another state."}, "notes": ["A learned potential took the relaxation's first steps, and DFT finished it. No distortion of lower symmetry was looked for, except any that an order of spins or orbitals brings, so the crystal may be unstable against one.", "The hull is built from a list of measured and predicted phases of these elements, in the same method. Most of those were relaxed by a learned potential and then loosely by DFT, which in a few left the potential's cell as it was.", "The energies of the metals with a U, and of O₂, F₂ and Cl₂, each have a shift that is fitted to measured formation enthalpies.", "A label such as O1 counts that element's sites, in the structure's order.", "The formation energy is relative to hcp Dy (taken without spin, though weak 5d moments would lower that metal by about 20 meV per atom in r²SCAN with 4f frozen), Mo's fitted energy and O₂'s fitted energy.", "Dy is calculated as trivalent, with its 4f electrons held in the core, so their moment and levels are left out. Its PAW file is pslibrary's, regenerated with an added f projector that was set by agreement with VASP.", "The gap in r²SCAN+U may be too narrow, but a U on Mo or W can also open a gap in a crystal that is really a metal.", "r²SCAN+U can choose the wrong magnetic order, or give one to a crystal that really has none.", "With a U, an order of the d orbitals can distort a crystal far more than it really does."], "caution": "Some of these results are doubtful; see the notes after them.", "values": {"formation_energy_eV_per_atom": -2.983, "energy_above_hull_meV_per_atom": 0, "band_gap_eV": 0.85, "gap_is_direct": false, "least_direct_gap_eV": 1.25, "density_g_per_cm3": 7.68, "volume_Å3_per_atom": 12.36, "magnetic_order_without_4f_moments": "ferromagnetic", "kind_of_order_is_decided_in_this_method": true, "net_moment_without_4f_moments_μB_per_formula_unit": 4.0, "dimensions_of_bonding": 3, "is_polar": false, "nearest_neighbours_Å": {"Mo–O": 2.0, "Dy–O": 2.23}, "neighbours": {"Dy": "8 O at 2.23 to 2.52 Å [distorted DyO₈ cube]", "Mo": "6 O (2 at 2.00, 2 at 2.03 and 2 at 2.07 Å) [MoO₆ octahedron, angles 79 to 101°]", "O1": "4 Dy at 2.23 Å", "O2": "2 Mo at 2.03 Å (127° apart) and 2 Dy at 2.47 Å", "O3": "2 Mo at 2.00 and 2.07 Å (126° apart) and 2 Dy at 2.40 and 2.52 Å"}, "shortest_distances_of_other_pairs_Å": {"Dy–Dy": 3.63, "Dy–Mo": 3.63, "Mo–Mo": 3.63}, "lowest_mixture_of_other_formulas": [{"formula": "DyMoO4", "space_group": "P2/c", "share_of_atoms": 0.545, "formation_energy_eV_per_atom": -2.934, "structure_is_by_analogy": true}, {"formula": "DyMoO3", "space_group": "Pnma", "share_of_atoms": 0.455, "formation_energy_eV_per_atom": -2.993, "structure_is_by_analogy": true}], "energy_above_that_mixture_meV_per_atom": -22}, "structure": {"origin_choice": 2, "cell": {"a": 7.279, "c": 10.265}, "sites": [["Dy", "8c", 0, 0, 0], ["Mo", "8d", 0, 0, 0.5], ["O", "4a", 0, 0.25, 0.125], ["O", "8e", 0, 0.25, 0.4124], ["O", "16f", 0.211, 0.0335, 0.633]], "relaxed_in": "r²SCAN+U (U = 2.7 eV on Mo)", "before_relaxation": {"source": "a calculated one from the Materials Project", "space_group": "Fd-3m", "origin_choice": 2, "cell": {"a": 10.259}, "sites": [["Dy", "16c", 0, 0, 0], ["Mo", "16d", 0.5, 0.5, 0.5], ["O", "8a", 0.125, 0.125, 0.125], ["O", "48f", 0.4129, 0.125, 0.125]]}}, "measured": ["The measured band gap is about 0.17 eV, at 10 K, from the optical conductivity's edge, on a single crystal, taken here to be of the form with space group Fd-3m (Kézsmárki et al., Physical Review B, 2006). The calculation holds the 4f electrons of Dy in the core, and so leaves out their levels, which may set a measured gap.", "A measured gap includes the effects of vibrations and of spin–orbit coupling, which usually narrow it, and an optical one is lower again by the exciton's binding. Where the gap is indirect, a value that isn't said to be direct or indirect may be the lowest direct gap."], "notes_on_the_results": {"notes": ["The crystal's relaxation began in space group Fd-3m with 22 atoms in the primitive cell, and didn't keep that symmetry.", "Through its 8 O, Dy shares edges with 6 Dy and 6 Mo. Through its 6 O, Mo shares edges with 6 Dy, and corners with 6 Mo (Mo–O–Mo 126 to 127°).", "No other structure of this formula was found to lie lower.", "Holding 4f in the core leaves false steps in formation energy from one lanthanide to the next. In our tests against measurement, and relative to La₂O₃, the sesquioxides in plain r²SCAN are bound too weakly by 0.4 eV for each Pr, 0.25 for Nd and 0.1 for Sm, and too strongly by up to 0.1 for Tb to Er and 0.2 for Tm. Gd's and Lu's, with 4f in the valence, are 0.15 and 0.2 too weak on that scale. The steps are smaller in alloys. The energy above the hull mostly cancels these steps. A frozen 4f shell overstates the lanthanides' contraction. In our r²SCAN tests against measured cells, insulators' volumes were typically 2% too large with Pr or Nd and 1 to 2% too small with Dy to Tm, against 0.5% too large with Y, La or Lu. In r²SCAN+U, our DFT code puts Mo₂O₃, of which our lists have no measured sample, 0.2 eV per Mo below a mixture of Mo and MoO₂, with the metal at its fitted energy. VASP, whose U acts on other orbitals, puts it 0.1 eV above. So the energy of a reaction in which trivalent Mo changes its valence is unsure by a few tenths of an eV per Mo, which can bear on the energy above the hull. The U also works against Mo–Mo bonds, and removes the pairs of MoO₂'s measured structure.", "The gap depends on the magnetic order: on the k-points of the final runs in r²SCAN+U, an order with opposed spins at +9.0 meV per Mo has a gap about 0.3 eV wider than the given order's.", "Occupations of the d shells' natural orbitals, out of 1 for each spin, with U = 2.7 eV on Mo: Mo, majority 0.97, 0.96, 0.39, 0.36, 0.29 and minority 0.33, 0.31, 0.18, 0.14, 0.12.", "The electrons with a U may settle in several states, and this is the lowest that a search found in this cell. The orbitals with a U have less symmetry than the starting structure, and the atoms were free to follow.", "The band gap is indirect, from a point near k = (0.67, 0.28, 0) to Γ. Both edges of the gap belong to the majority spin. The least direct gap within one spin lies at a point near k = (0.24, 0.63, 0). Here k is in the reciprocal axes of the conventional cell."]}, "run_times": {"relaxation_and_ground_state": ["The learned potential PET-OMat, first guess at the structure, which DFT may not use (22 atoms): 8 s on 4 vCPUs (AMD EPYC).", "Our DFT code, r²SCAN+U single point (22 atoms, 4×4×4 k-mesh, spin-polarised): 27 s on 4 vCPUs (AMD EPYC).", "Our DFT code, r²SCAN+U search for the lowest filling of the orbitals, 3 runs (22 atoms, 2×2×2 k-mesh, spin-polarised, light settings): 16 s to 4.7 min each on 4 vCPUs (AMD EPYC), summing to 6.3 min.", "Our DFT code, r²SCAN+U single point, 9 runs (22 atoms): from 11 s (4×4×4 k-mesh, light settings) to 30 s (4×4×4 k-mesh, spin-polarised) on 4 vCPUs (AMD EPYC), summing to 2.8 min.", "Our DFT code, r²SCAN+U single point, 8 runs (spin-polarised): from 13 s (22 atoms, 4×4×4 k-mesh, light settings) to 41 s (44 atoms, 32 k-points, light settings) on 16 vCPUs (AMD EPYC), summing to 3.6 min.", "Our DFT code, r²SCAN+U relaxation, 9 runs (spin-polarised): from 15 s (22 atoms, 5×5×5 k-mesh, 2 steps) to 4.5 min (44 atoms, 108 k-points, 2 steps) on 16 vCPUs (AMD EPYC), summing to 14 min.", "Our DFT code, r²SCAN+U single point with band energies, 3 runs (22 atoms, 6×6×6 k-mesh, spin-polarised): from 19 s (bands at 17 k-points) to 30 s (bands at 82 k-points) on 16 vCPUs (AMD EPYC), summing to 72 s.", "Together these used 5.6 vCPU-hours."]}}